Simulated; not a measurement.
{"formula": "Ca3Zn9In2", "space_group": "Immm", "property": "plasma frequency and Fermi velocity", "method": {"name": "r²SCAN", "program": "The DFT code and BoltzTraP2 26.3.1", "known_error": "In our tests on 28 metals, its plasma frequencies missed the measured ones by 13% in the median and were mostly too high, most of all in the magnets Fe and FeSn, at 1.7 and 2.6 times the measured."}, "notes": ["BoltzTraP2 interpolated the bands from 2349 irreducible k-points. The sums over the Fermi surface are at 300 K, without spin–orbit coupling. The plasma frequency is Drude's, unscreened. All electrons are taken to have one mean free path λ, which isn't calculated. Correlations that make electrons heavier are left out."], "structure": {"cell": {"a": 4.408, "b": 9.305, "c": 13.283}, "sites": [["Ca", "2a", 0, 0, 0], ["Ca", "4i", 0, 0, 0.2964], ["Zn", "2d", 0.5, 0, 0.5], ["Zn", "8l", 0, 0.2777, 0.1423], ["Zn", "8l", 0, 0.3638, 0.3312], ["In", "4h", 0, 0.1991, 0.5]], "relaxed_in": "r²SCAN", "starting_structure": "a calculated one from the Alexandria database"}, "values": {"plasma_frequency_eV": 4.91, "rms_fermi_velocity_1e5_m_per_s": 7.06, "resistivity_times_mean_free_path_1e-16_ohm_m2": 15.2, "lowest_plasma_frequency_eV": 4.43, "highest_plasma_frequency_eV": 5.57, "resistivity_times_mean_free_path_along_best_axis_1e-16_ohm_m2": 12.3, "resistivity_times_mean_free_path_along_worst_axis_1e-16_ohm_m2": 18.2}, "ground_state": {"method": "r²SCAN", "program": "dft", "energy_above_hull_meV_per_atom": 56, "magnetic_order": "none"}, "notes_on_the_results": {"notes": ["The plasma frequency is 5.57 eV along a, 4.64 along b and 4.43 along c, with a root mean square of 4.91. On their own k-mesh, these sums have 0.36 states per eV and atom at the Fermi level.", "The resistivity times λ is 12.3 × 10⁻¹⁶ Ω m² along a, 16.3 along b and 18.2 along c, with a harmonic mean of 15.2."]}, "run_times": {"this_property": ["r²SCAN single point with band energies, 10 runs (14 atoms, 189 k-points): from 8 s (bands at 54 k-points) to 58 s (bands at 1,175 k-points) on 16 vCPUs (AMD EPYC), summing to 6.4 min.", "BoltzTraP2, band interpolation and Boltzmann transport, 5 runs (14 atoms, 7 bands): from 4 s (54 irreducible k-points) to 37 s (2,349 irreducible k-points) on 4 vCPUs (AMD EPYC), summing to 63 s.", "Together these used 1.8 vCPU-hours."]}}